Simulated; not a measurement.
{"formula": "RbK3Te2", "space_group": "P-4m2", "property": "Bader charges", "method": {"name": "r²SCAN+rVV10, with Bader's analysis of the density", "program": "our DFT code", "known_error": "In our tests on over 100 crystals, our DFT code's and VASP's mean charges of an element differed by 0.01 e in the median, and by about 0.3 e at most, in perchlorates, where our DFT code's match a calculation with all the electrons."}, "notes": ["A Bader charge is not an oxidation state: in a salt it's usually smaller, and in an alloy it also counts how the atoms share the space.", "Our own script averages the atoms' charges, and gives any maximum of the density on a bond between two like atoms of a non-metal or metalloid to those atoms.", "The values leave out spin–orbit coupling.", "The remaining notes are on the crystal's structure and ground state.", "The gap in r²SCAN+rVV10 is typically 20 to 30% too narrow, by our tests.", "With spin–orbit coupling a gap in r²SCAN+rVV10 is usually too narrow, so it needn't be nearer the real one than the gap without."], "values": {"mean_charges_e": {"Rb": 0.75, "K": 0.78, "Te": -1.54}, "mean_basin_volumes_Å3": {"Rb": 32.5, "K": 25.9, "Te": 71.3}}, "structure": {"cell": {"a": 5.809, "c": 8.216}, "sites": [["Rb", "1a", 0, 0, 0], ["K", "1b", 0.5, 0.5, 0], ["K", "1c", 0.5, 0.5, 0.5], ["K", "1d", 0, 0, 0.5], ["Te", "2g", 0, 0.5, 0.2569]], "relaxed_in": "r²SCAN+rVV10", "starting_structure": "a calculated one from the Open Quantum Materials Database"}, "ground_state": {"method": "r²SCAN+rVV10", "program": "our DFT code", "energy_above_hull_meV_per_atom": 19, "magnetic_order": "none"}, "notes_on_the_results": {"notes": ["The basins leave out 9% of the cell, where the density is under 0.001 electrons per bohr³."]}, "run_times": {"this_property": ["Our DFT code, r²SCAN+rVV10 single point with Bader charges (6 atoms, 150 k-points): 15 s on 4 vCPUs (Intel Xeon)."]}}